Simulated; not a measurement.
{"formula": "Mg6Ga2N", "space_group": "Fm-3m", "property": "optical response and colour of a metal", "method": {"name": "r²SCAN", "program": "dft", "known_error": "In our tests on 21 metals, its reflectance near 633 nm missed the measured one by 4 percentage points in the median, but by 19 to 28 in copper, TiN and AuAl₂, and in an earlier test by 38 in VN."}, "notes": ["The spectrum is that of independent particles, without local fields or spin–orbit coupling. The free electrons' damping isn't calculated, but taken as 0.1 eV. The transitions between bands are smeared by 0.1 eV, and their lifetimes, which would smooth peaks and dips, are left out.", "A reflectance is a flat surface's at normal incidence, and the colour is that of its mirror reflection in daylight. They and ε are means over polarisations. The film is free-standing and has that mean ε, and the sunlight is AM1.5G. The sphere is far smaller than the wavelength, and a value for a range is a mean over photon energy. The dip is the lowest clear local minimum from 390 to 750 nm, and its place is only rough.", "The lowest plasmon is taken as the first energy at which ε₁ rises through zero with an ε₂ under 2, or under 5 if that zero is sharp. The strongest peak of energy loss can lie far higher. Over 8 eV ε₁ often grazes zero, so the plasmon can be many eV wide, and another zero could have counted. Its energy hasn't been tested against measurement."], "structure": {"cell": {"a": 8.575}, "sites": [["Mg", "24e", 0.2463, 0, 0], ["Ga", "8c", 0.25, 0.25, 0.25], ["N", "4a", 0, 0, 0]], "relaxed_in": "r²SCAN", "starting_structure": "a guess, made by putting other elements into a known structure and scaling its cell"}, "values": {"unscreened_plasma_energy_of_free_electrons_eV": 5.29, "lowest_plasmon_eV": 13.16, "interband_onset_eV": null, "reflectance_percent": {"450 nm": 59, "550 nm": 55, "633 nm": 48, "650 nm": 50}, "permittivity_at_633_nm": {"ε1": -1.0, "ε2": 13}, "dip_in_reflectance": {"wavelength_nm": 620, "reflectance_percent": 48}, "interband_ε2": {"0.5 eV": 122, "0.75 eV": 50, "1 eV": 21, "1.25 eV": 9.7, "1.5 eV": 8.3, "2 eV": 13, "3 eV": 17, "5 eV": 3.7}, "plasmonic_quality_−ε1/ε2_at_633_nm": 0.08, "colour_CIELAB": {"L*": 78, "a*": -3, "b*": -5, "C*": 6}, "sunlight_absorbed_by_an_opaque_piece_percent": 31, "daylight_through_a_10_nm_film_percent": 25, "absorption_of_a_small_sphere_in_water_um2_per_um3": {"400 to 700 nm": 15, "700 to 1350 nm": 6.1}, "mean_interband_ε2_from_800_to_2500_nm": 33}, "ground_state": {"method": "r²SCAN", "program": "dft", "energy_above_hull_meV_per_atom": 56, "magnetic_order": "none"}, "notes_on_the_results": {"notes": ["The mean ε₁ first rises through zero at 2.00 eV, but with an ε₂ of 14 that is too damped to count as a plasmon. The lowest zero that is sharp, or has little loss, is the plasmon at 13.16 eV.", "Up to 8 eV, the mean ε₂ of the transitions between bands has a local peak of 18 at 2.3 eV. It is already over 1 at 0.3 eV, the lowest energy that is looked at, so no onset is given. A clear window, in which it stays under 1 just above the plasmon, is looked for only where the plasmon lies under 5 eV.", "Between 0.5 and 5 eV, a small sphere of it in water absorbs with its most prominent peak at 1.82 eV, where its cross-section for each volume is 16 μm² per μm³ and ε is −3.7 + 12i. By 5 eV that cross-section has risen further, to 113. The sphere's plasmon needs ε₁ near −3.5 and a small ε₂."]}, "run_times": {"this_property": ["r²SCAN single point with independent-particle optics (9 atoms, 7×7×7 k-mesh, 47 empty bands): 5.4 min on 4 vCPUs (AMD EPYC)."]}}